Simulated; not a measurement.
{"formula": "La2MgGa7", "space_group": "P-4m2", "property": "surface energy and work function", "of": {"face": "(0 0 1)", "terminations": ["half a plane of La, with Ga at 1.22 Å beneath it as cut", "half a plane of La, with Ga at 1.26 Å beneath it as cut"]}, "method": {"name": "r²SCAN on a slab", "program": "dft", "known_error": "In our r²SCAN tests, work functions were 0.2 eV too low on average and up to 0.7 (37 faces of 16 crystals), and five elements' mean surface energies within 21% of measurement; compounds' are untested."}, "notes": ["The surface stress is rough: in our test on one face of a metal, it went from 0.8 to 1.9 N/m with the mesh and the thickness.", "The cut leaves half of one plane on each side, and a face that ends in a whole plane can have very different values.", "The cut breaks 36.3 La–Ga (3.33 to 3.55 Å), 5.2 Ga–Ga (2.48 Å) and 5.2 La–Mg (3.55 Å) bonds per nm², for the two new faces together.", "The slab's two sides differ, so its energy and stress are their means, and any pair of numbers is in the order of the terminations.", "The slab is bare and stoichiometric. A learned potential (PET-OMat) chose its cut and starting positions, from which r²SCAN relaxed it, with its middle held. A reconstruction may have been missed, and no other thickness was tried."], "structure": {"cell": {"a": 4.391, "c": 10.779}, "sites": [["La", "2g", 0, 0.5, 0.2591], ["Mg", "1a", 0, 0, 0], ["Ga", "1b", 0.5, 0.5, 0], ["Ga", "1c", 0.5, 0.5, 0.5], ["Ga", "1d", 0, 0, 0.5], ["Ga", "2g", 0, 0.5, 0.6281], ["Ga", "2g", 0, 0.5, 0.8582]], "relaxed_in": "r²SCAN", "starting_structure": "a calculated one from the Alexandria database", "slab": {"atoms": 20, "thickness_A": 10.8, "surface_cell": {"a": 4.39, "b": 8.78, "gamma": 90.0}}}, "values": {"mean_surface_energy_J_per_m2": 0.99, "work_function_eV": [2.99, 2.86], "mean_tensile_surface_stress_averaged_over_directions_N_per_m": 1.3, "outer_atoms_move_out_from_slab_middle_A": [{"La": -0.42}, {"La": -0.34}]}, "ground_state": {"method": "r²SCAN", "program": "dft", "energy_above_hull_meV_per_atom": 21, "magnetic_order": "none"}, "notes_on_the_results": {"notes": ["Another cut of this face gives 1.03 J/m², as the mean of its two sides."]}, "run_times": {"this_property": ["The learned potential PET-OMat, first guess at the structure, which DFT may not use (10 atoms): 9 s on 4 vCPUs (AMD EPYC).", "The learned potential PET-OMat, screening and relaxations of candidate slabs, 3 runs (at most 112 atoms): from 39 s (1 face) to 4.8 min (13 faces) on 16 vCPUs (AMD EPYC), summing to 6.3 min.", "r²SCAN relaxation in a fixed cell, 4 runs (cell with vacuum): from 36 s (20 atoms, 45 k-points, 5 steps) to 2.9 min (30 atoms, 36 k-points, 5 steps) on 16 vCPUs (Intel Xeon), summing to 5.4 min.", "r²SCAN single point, 7 runs: from 29 s (10 atoms, 1,170 k-points) to 1.7 min (10 atoms, 1,125 k-points) on 16 vCPUs, summing to 6.7 min.", "Together these used 4.9 vCPU-hours.", "These runs were for 4 cuts of its faces together."]}}